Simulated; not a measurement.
{"formula": "CaP6N12H4", "space_group": "Cmce", "property": "effective masses", "method": {"name": "r²SCAN without spin–orbit coupling or phonons, as the bare bands' conductivity masses, averaged over each edge's carriers at 300 K", "program": "The DFT code and BoltzTraP2 26.3.1", "known_error": "In our tests against HSE06 with spin–orbit coupling, r²SCAN's mean masses were 8% off for the electrons of 12 semiconductors and 13% off for the holes of nine, which were mostly too light."}, "notes": ["A carrier's mass is the harmonic mean over directions.", "The distance to the next band is the least at one k-point, among the states within 0.1 eV of the edge.", "The remaining notes are on the crystal's structure and ground state.", "The gap in r²SCAN is typically 20 to 30% too narrow, by our tests."], "structure": {"cell": {"a": 8.618, "b": 4.91, "c": 22.331}, "sites": [["Ca", "4a", 0, 0, 0], ["P", "8f", 0, 0.0816, 0.2869], ["P", "16g", 0.164, 0.0051, 0.5936], ["N", "8f", 0, 0.0998, 0.4311], ["N", "8f", 0, 0.0968, 0.7725], ["N", "16g", 0.1501, 0.009, 0.3307], ["N", "16g", 0.1946, 0.185, 0.0728], ["H", "16g", 0.2548, 0.001, 0.6904]], "relaxed_in": "r²SCAN", "starting_structure": "a calculated one from the Materials Project"}, "values": {"electron_mass_mₑ": 0.74, "electron_masses_by_direction_mₑ": {"along b": 0.5, "along c": 0.8, "along a": 1.2}, "electron_density_of_states_mass_mₑ": 0.77, "effective_density_of_conduction_states_at_300_K_per_cm3": 1.7e+19, "conduction_bottom_at": "Γ", "distance_to_the_next_conduction_band_eV": 0.0, "hole_mass_mₑ": 2.3, "hole_masses_by_direction_mₑ": {"along c": 1.4, "along b": 2.1, "along a": 6.4}, "hole_density_of_states_mass_mₑ": 2.6, "effective_density_of_valence_states_at_300_K_per_cm3": 1.1e+20, "valence_top_at": "Γ", "distance_to_the_next_valence_band_eV": 0.0}, "ground_state": {"method": "r²SCAN", "program": "dft", "energy_above_hull_meV_per_atom": 0, "magnetic_order": "none"}, "run_times": {"this_property": ["r²SCAN single point with band energies, 6 runs (46 atoms, 25 k-points): from 17 s (bands at 39 k-points) to 78 s (bands at 248 k-points) on 16 vCPUs (AMD EPYC), summing to 4.5 min.", "BoltzTraP2, band interpolation and Boltzmann transport (46 atoms, 11 bands, 613 irreducible k-points): 12 s on 4 vCPUs (AMD EPYC).", "Together these used 73 vCPU-minutes."]}}